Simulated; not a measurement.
{"formula": "MnTcBr6", "space_group": "P-31m", "property": "electric field gradients and quadrupole couplings", "method": {"name": "r²SCAN+U+rVV10 (U = 1.7 eV on Mn)", "program": "dft", "known_error": "In our tests on 74 crystals, none a known magnet or with a U, 83 quadrupole couplings lay typically 10% from the measured ones, but small ones can be far off, and in four salts with nearly degenerate d orbitals Fe's Mössbauer splittings were mostly 1.6 to 3 times too large."}, "notes": ["The gradients are for atoms at rest. Vzz is the tensor's principal value of largest size. A coupling is the size of eQVzz/h, for the isotope's tabulated quadrupole moment Q (Stone, IAEA, INDC(NDS)-0833, 2021).", "The gradients are those of the magnetic state, whose order, uneven filling of the orbitals or slight distortion can give a site a gradient or an asymmetry that the structure's symmetry forbids. Where it makes a site's atoms differ, the largest is given. An NQR line leaves out the hyperfine field of that order, which would split it.", "The remaining notes are on the crystal's structure and ground state.", "r²SCAN+U+rVV10 can choose the wrong magnetic order, or give one to a crystal that really has none."], "caution": "The crystal's structure or ground state is in some doubt; see the notes after the results.", "structure": {"cell": {"a": 6.511, "c": 6.356}, "sites": [["Mn", "1a", 0, 0, 0], ["Tc", "1b", 0, 0, 0.5], ["Br", "6k", 0.3143, 0, 0.2671]], "relaxed_in": "r²SCAN+U+rVV10 (U = 1.7 eV on Mn)", "starting_structure": "a calculated one from the Alexandria database"}, "values": {"sites": {"Mn": {"Vzz_1e21_V_per_m2": -0.52, "asymmetry": 0.04, "isotope": "55Mn", "quadrupole_coupling_size_MHz": 4.17, "highest_NQR_line_MHz": 1.25}, "Tc": {"Vzz_1e21_V_per_m2": 0.59, "asymmetry": 0.05, "isotope": "99Tc", "quadrupole_coupling_size_MHz": 1.84, "highest_NQR_line_MHz": 0.306}, "Br": {"Vzz_1e21_V_per_m2": 29.5, "asymmetry": 0.76, "Vzz_axis": "towards a neighbouring Tc", "isotope": "79Br", "quadrupole_coupling_size_MHz": 220, "highest_NQR_line_MHz": 120}}}, "ground_state": {"method": "r²SCAN+U+rVV10", "program": "dft", "energy_above_hull_meV_per_atom": 29, "magnetic_order": "antiferromagnetic", "kind_of_order_is_decided_in_this_method": false}, "notes_on_the_results": {"notes": ["By Löwdin's projections, Br's p orbital along the axis of Vzz holds 1.61 electrons, and the two across it 1.87 each on average. These counts move charge from anions to cations, so they compare only between sites with like neighbours, and to about 0.03 electron. In our tests such counts followed large changes of a gradient, but not always those of about 10%.", "The remaining notes are on the crystal's structure and ground state.", "The crystal's relaxation began in space group C2/m with 8 atoms in the primitive cell, and ended within 0.03 Å of the higher symmetry of space group P-31m.", "The crystal lies 29 meV per atom above another structure of this formula, one from our own calculations in space group P312.", "The magnetic order is undecided, since the lowest states are too close to rank with confidence.", "The gap depends on the order: in r²SCAN+U+rVV10 and on the same k-points, another state, with a net moment of 2.0 μB per formula unit, has a gap that is 0.12 eV narrower.", "The crystal has moments on Tc, which has no U, and in our tests on such compounds the gap in r²SCAN+U+rVV10 was typically a third of HSE06's."]}, "run_times": {"this_property": ["r²SCAN+U+rVV10 single point with electric field gradients (16 atoms, 96 k-points, spin-polarised): 32 s on 16 vCPUs (Intel Xeon).", "r²SCAN+U+rVV10 single point (16 atoms, 96 k-points, spin-polarised): 53 s on 16 vCPUs (Intel Xeon).", "Together these used 23 vCPU-minutes."]}}